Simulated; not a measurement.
{"formula": "Mg8ZnIn2", "space_group": "Immm", "property": "plasma frequency and Fermi velocity", "method": {"name": "r²SCAN", "program": "The DFT code and BoltzTraP2 26.3.1", "known_error": "In our tests on 28 metals, its plasma frequencies missed the measured ones by 13% in the median and were mostly too high, most of all in the magnets Fe and FeSn, at 1.7 and 2.6 times the measured."}, "notes": ["BoltzTraP2 interpolated the bands from 980 irreducible k-points. The sums over the Fermi surface are at 300 K, without spin–orbit coupling. The plasma frequency is Drude's, unscreened. All electrons are taken to have one mean free path λ, which isn't calculated. Correlations that make electrons heavier are left out."], "structure": {"cell": {"a": 4.951, "b": 6.617, "c": 14.682}, "sites": [["Mg", "4g", 0, 0.2454, 0], ["Mg", "4i", 0, 0, 0.1812], ["Mg", "8l", 0, 0.2411, 0.3608], ["Zn", "2b", 0, 0.5, 0.5], ["In", "4j", 0.5, 0, 0.3208]], "relaxed_in": "r²SCAN", "starting_structure": "a calculated one from the Alexandria database"}, "values": {"plasma_frequency_eV": 5.35, "rms_fermi_velocity_1e5_m_per_s": 8.57, "resistivity_times_mean_free_path_1e-16_ohm_m2": 15.8, "lowest_plasma_frequency_eV": 5.18, "highest_plasma_frequency_eV": 5.51, "resistivity_times_mean_free_path_along_best_axis_1e-16_ohm_m2": 15.5, "resistivity_times_mean_free_path_along_worst_axis_1e-16_ohm_m2": 16.0}, "ground_state": {"method": "r²SCAN", "program": "dft", "energy_above_hull_meV_per_atom": 32, "magnetic_order": "none"}, "notes_on_the_results": {"notes": ["The plasma frequency is 5.51 eV along a, 5.35 along c and 5.18 along b, with a root mean square of 5.35. On their own k-mesh, these sums have 0.33 states per eV and atom at the Fermi level.", "The resistivity times λ is 15.5 × 10⁻¹⁶ Ω m² along a, 15.9 along b and 16.0 along c, with a harmonic mean of 15.8."]}, "run_times": {"this_property": ["r²SCAN single point with band energies, 7 runs (11 atoms, 200 k-points): from 10 s (bands at 65 k-points) to 27 s (bands at 980 k-points) on 16 vCPUs (AMD EPYC), summing to 1.8 min.", "BoltzTraP2, band interpolation and Boltzmann transport, 4 runs (11 atoms, 8 bands): from 10 s (65 irreducible k-points) to 17 s (980 irreducible k-points) on 4 vCPUs (Intel Xeon), summing to 50 s.", "Together these used 32 vCPU-minutes."]}}